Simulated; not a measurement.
{"formula": "SnP", "space_group": "I4mm", "property": "phonon-limited electrical resistivity", "method": {"name": "Harmonic phonons and their coupling to the electrons by linear response in r²SCAN, without spin–orbit coupling, and then the Boltzmann equation, whose result our own script scales to the converged plasma energy", "program": "dft", "known_error": "In our tests it gave 0.35 to 1.6 times the measured resistivities of 37 compounds, and typically 0.85 times."}, "notes": ["The mesh of phonons stands for a supercell 12 Å wide. The electrons' smearing of 0.4 eV, with which the phonons were calculated, can hide a weak charge-density wave. For the sums over the Fermi surface, the phonons and their coupling were interpolated onto a much denser mesh.", "The resistivity that is given without an axis is the inverse of the conductivity's mean over directions, the mean free path is a mean too, and the plasma energy a root mean square.", "In our tests on 20 superconductors, λ in r²SCAN was typically 1.5 times the value inferred from experiment.", "The remaining notes are on the crystal's structure and ground state.", "The measured crystal that matches it was made under high pressure, and may be only metastable at normal pressure.", "A real form can lie above another if it is made at high pressure or temperature. DFT can also misrank two forms, as r²SCAN puts rutile above anatase, and hcp Co above bcc."], "caution": "Some of these results are doubtful; see the notes after them.", "values": {"resistivity_300K_microohm_cm": 8.6, "resistivity_by_axis_300K_microohm_cm": {"a": 6.1, "c": 49}, "resistivity_rise_300K_percent_per_K": 0.38, "resistivity_77K_microohm_cm": 1.1, "resistivity_of_8nm_wire_along_best_of_three_axes_300K_microohm_cm": 17, "current_weighted_mean_free_path_300K_nm": 15, "drude_lifetime_300K_fs": 10, "electronic_thermal_conductivity_by_wiedemann_franz_300K_W_per_m_K": 86, "plasma_energy_eV": 7.4, "plasma_energy_by_axis_eV": {"a": 8.8, "c": 2.9}, "root_mean_square_fermi_speed_1e6_m_per_s": 1.39, "states_of_both_spins_at_fermi_level_per_eV_per_atom": 0.24, "electron_phonon_coupling_lambda": 0.37, "transport_electron_phonon_coupling": 0.43, "phonon_energy_below_which_half_of_the_transport_coupling_lies_meV": 25, "phonon_energy_below_which_half_of_the_resistivity_at_77K_lies_meV": 13}, "structure": {"cell": {"a": 3.835, "c": 6.093}, "sites": [["Sn", "2a", 0, 0, 0], ["P", "2a", 0, 0, 0.4282]], "relaxed_in": "r²SCAN", "starting_structure": "a measured one from the Crystallography Open Database"}, "ground_state": {"method": "r²SCAN", "program": "dft", "energy_above_hull_meV_per_atom": 41, "magnetic_order": "none"}, "notes_on_the_results": {"notes": ["In μΩ cm, the resistivity is 1207 times the transport coupling, λ_tr, over the square of the plasma energy in eV, times 0.94 for how fully 300 K excites the phonons, and times 0.97 for the rest: the current favours the states that scatter least, and the bands change within kT of the Fermi level. The rise with temperature and the value at 77 K are by Ziman's formula, which at 77 K lay 10 to 80% above the full Boltzmann equation in our tests.", "The wire is a square one along a, the best of three directions at right angles, whose walls scatter every electron diffusely. Wires in other directions may differ: in our two tests on cubic metals, they gave up to 7% more in NiAl, and about twice as much in ReO₃.", "The mean free path isn't scaled to the converged plasma energy, and its convergence with the mesh for the Fermi surface wasn't checked. With an eighth of the points on the mesh for the Fermi surface, the resistivity comes out within 1%, and the wire's differs by 3%. The full mesh's density of states is within 3% of the converged one. The phonons' own mesh wasn't refined. The phonons were calculated directly at none of the wavevectors that would double the primitive cell, so an instability there could be missed.", "The remaining notes are on the crystal's structure and ground state.", "The crystal lies 41 meV per atom above another structure of this formula, one from our own calculations in space group P-3."]}, "run_times": {"this_property": ["r²SCAN single point (2 atoms, 200 k-points): 6 s on 4 vCPUs (Intel Xeon).", "r²SCAN relaxation, 2 runs (2 atoms, 6 steps): 13 s (2,000 k-points) and 27 s (17×17×17 k-mesh) on 4 vCPUs.", "r²SCAN DFPT electron–phonon coupling with its ground state, Boltzmann resistivity and Eliashberg equations (2 atoms, 9×9×9 k-mesh, 3×3×3 q-mesh, 26×26×26 fine k- and q-mesh): 5.2 min on 16 vCPUs (AMD EPYC).", "Together these used 87 vCPU-minutes."]}}